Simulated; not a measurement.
{"subject": "Diffusion of B in place of Si, with one Si vacancy, along the coincidence interface of Si-terminated CoSi2(111) with Si-terminated 3C-SiC(111)", "series": ["Vacancies, alone or with a guest, diffusing along the coincidence interface of Si-terminated CoSi2(111) with Si-terminated 3C-SiC(111), in which the moving element changes", "Diffusion of B in place of Si, with one Si vacancy, along interfaces of CoSi2 (fluorite), in which the liner or cap changes"], "method": "Plane-wave PAW r²SCAN, at a cutoff of 510 eV, with no spin–orbit coupling, zero-point energy, tunnelling or entropy. The periodic cell has 212 sites and one defect, 11.3 Å from its images. Its size is fixed, as are the atoms at its second interface, 12.5 Å away through the CoSi2 and 10.1 Å on the other side. The perfect crystal's cell has 96 sites, and meshes that are about as dense. The perfect crystal's lowest form was also relaxed in r²SCAN in a cell of 324 sites. That changes its lowest energy by -0.14 eV in r²SCAN, and the segregation energies count from there. PBEsol and RPBE take r²SCAN's change. The perfect crystal's barriers are still the smaller cell's. A learned potential proposed the defect's forms and the hops between them, some of several atoms at once, from 4.5 Å into the CoSi2, where heights are negative, to 1.0 Å beyond the interface. Any Si site of the SiC in that zone counted as the wire's do. The guest wasn't tried on the other sites of the SiC or inside that, where it may lie lower. An optimiser of ours then relaxed on r²SCAN's forces the forms that might be lowest, and the forms and saddles of the lowest routes, aiming at 0.03 eV/Å, on 4 k-points and with a Gaussian smearing of 0.25 eV. Those runs had no spin. It passed by those of the host's hops that the potential, corrected by the case's DFT results, put about 0.3 eV or more under their route's top. For some lesser hop it found only a path that stays under the route's top, and no saddle. Hops in which atoms pass from site to site in a ring round the cell, or that take an antisite about half its width from the rest of the defect, were left out. Each relaxed hop was traced from end to end, in steps that move no atom by more than about 1 Å, so a short one may have no points but its ends and its top. No frequencies were calculated. Each energy is a single point on 25 k-points, with a search for lower electronic states, extrapolated from a smearing of 0.15 eV. There the program solves a few k-points and interpolates to the rest, and the search's trials take a coarser mesh. The other methods are such single points on r²SCAN's deciding structures, on 25 k-points, scaled to their own volume of CoSi2: PBEsol (390 eV, lengths × 0.9993) and RPBE (390 eV, lengths × 1.0144). Lengths, charges and moments are r²SCAN's. A route is a chain of hops that carries B on without end, at least partly along the named direction, and its migration barrier is its highest point over that defect's lowest form. A guest and its vacancy or extra atom travel together, within about half the cell's width, so routes on which they part are left out. Of the host's atoms only Si was sent from site to site, so forms and routes with antisites weren't sought, though any that turned up count. They could raise or lower the barrier. Each migration barrier counts from the lowest state in its own cell, so where the interface binds the mover it can have a higher one than the crystal and still carry more.", "known_errors": "In random cases without a gap, a second search, twice as hard and on another potential, changed the easiest direction's value by 0.03 eV on average (2% of the mean value), and by over 0.1 eV in 4 of 32, and the other direction's by 0.02 eV on average (1% of the mean value), and by over 0.1 eV in 3 of 32. In tests, mostly of metals' grain boundaries, a new search in a cell of about twice the area changed the easiest direction's value by 0.15 eV on average (8% of the mean value), and by over 0.1 eV in 7 of 12, and the other direction's by 0.13 eV on average (6% of the mean value), and by over 0.1 eV in 3 of 11. One ordered boundary or interface at 0 K isn't a real one, which is more disordered and has many routes. ", "lab_check": "This sort missed its lab check, of activation energies along wires' interfaces. Differences between liners or caps were off by 0.39 eV, or 128% of their measured size. Real liners and caps are often amorphous, and ours are crystals.", "clean_interface": {"method": "r²SCAN", "surface_cells_of_wire_and_partner": [9, 13], "angle_between_their_shortest_lattice_vectors_deg": 13.9, "wire_strain_percent": 0, "partner_principal_strains_percent": [1.5, 1.5], "wire_thickness_A": 12.5, "partner_thickness_A": 10.2, "wire_atoms_in_a_full_layer": 27, "wire_atoms_added_at_the_interface": 0, "wires_outer_layers": [{"atoms": 27, "spacing_from_the_partners_first_layer_A": 2.81}], "pairs_across_the_interface": {"Co-C": {"shortest_A": 3.48}, "Co-Si": {"shortest_A": 2.53, "within_2.84_A": {"pairs_per_nm2": 5.4, "mean_A": 2.58}}, "Si-C": {"shortest_A": 2.94}, "Si-Si": {"shortest_A": 2.36, "within_2.66_A": {"pairs_per_nm2": 8.2, "mean_A": 2.46}}}, "a_layer_of_the_wire": "It has 3 planes, over which its values are means. The outermost plane is 2.18 Å from the partner's first layer.", "work_of_separation_J_m2": 2.98, "work_of_parting_one_layer_within_the_wire_J_m2": 3.09, "found_by": "learned potentials' searches over translations and the number of the wire's formula units, with the lowest forms relaxed in r²SCAN. The orientation and termination were chosen, and the interface was kept sharp."}, "in_the_perfect_crystal": [{"defect": "B in place of Si, with one Si vacancy", "searched": {"PET-MAD": {"starts": 109, "forms": 23, "paths": 310}, "r²SCAN": {"forms": 7, "paths": 3, "further_tops_looked_at": 8}}, "forms": [{"form": "A", "B": {"neighbours_A": {"Co": [2.0, 2.1, 2.11, 2.15], "Si": [2.29, 2.29, 2.46]}, "next_atom_beyond_those_A": 3.11, "Voronoi_volume_A3": 11.1, "from_the_nearest_Si_site_A": 0.45, "Bader_charge_e": -0.33}, "emptiest_Si_site_before_it_was_emptied": {"neighbours_A": {"Co": [2.3, 2.3, 2.3, 2.3], "Si": [2.66, 2.66, 2.66, 2.66, 2.66, 2.66]}, "next_atom_beyond_those_A": 3.76, "Voronoi_volume_A3": 13.5}, "nearest_atom_to_that_site_now_A": 2.06, "B_to_that_A": 2.83, "over_the_lowest_form_eV": {"r²SCAN": 0.0}}, {"form": "B", "B": {"neighbours_A": {"Co": [2.06, 2.12, 2.12, 2.12], "Si": [2.25, 2.25, 2.25]}, "next_atom_beyond_those_A": 3.23, "Voronoi_volume_A3": 10.7, "from_the_nearest_Si_site_A": 0.71, "Bader_charge_e": -0.41}, "emptiest_Si_site_before_it_was_emptied": {"neighbours_A": {"Co": [2.3, 2.3, 2.3, 2.3], "Si": [2.66, 2.66, 2.66, 2.66, 2.66, 2.66]}, "next_atom_beyond_those_A": 3.76, "Voronoi_volume_A3": 13.5}, "nearest_atom_to_that_site_now_A": 1.83, "B_to_that_A": 3.89, "over_the_lowest_form_eV": {"r²SCAN": 0.1}}], "main_hops": [{"hop": 1, "between_forms": ["one that isn't listed", "one that isn't listed"], "atoms_that_move_A": [["Si", 2.62]], "Si_at_the_top": {"neighbours_A": {"Co": [2.16, 2.17]}, "next_atom_beyond_those_A": 2.52, "Voronoi_volume_A3": 15.8, "Bader_charge_e": 0.56}, "top_over_the_lowest_form_eV": {"r²SCAN": 1.41}}, {"hop": 2, "between_forms": ["A", "A"], "atoms_that_move_A": [["B", 3.06]], "B_at_the_top": {"neighbours_A": {"Co": [1.84, 1.84]}, "next_atom_beyond_those_A": 2.99, "Voronoi_volume_A3": 15.1, "Bader_charge_e": 0.13}, "top_over_its_two_ends_eV": {"r²SCAN": [1.41, 1.41]}, "top_over_the_lowest_form_eV": {"r²SCAN": 1.41}}], "lowest_route_in_any_direction": {"hops_in_a_repeat": 10, "repeat_A": 3.76, "highest_hop": 2, "migration_barrier_eV": {"r²SCAN": 1.41, "PBEsol": 1.5, "RPBE": 1.35}}}], "at_the_interface": [{"defect": "B in place of Si, with one Si vacancy", "searched": {"PET-MAD": {"starts": 549, "forms": 343, "paths": 707}, "r²SCAN": {"forms": 42, "paths": 21, "further_tops_looked_at": 33}}, "forms": [{"form": "A", "B": {"height_A": -4.66, "neighbours_A": {"Co": [1.95, 2.03, 2.05, 2.05], "Si": [2.33, 2.37, 2.37]}, "next_atom_beyond_those_A": 3.13, "Voronoi_volume_A3": 10.1, "from_the_nearest_Si_site_A": 0.6, "Bader_charge_e": -0.24}, "emptiest_Si_site_before_it_was_emptied": {"height_A": -1.1, "neighbours_A": {"Co": [2.18, 2.19, 2.19]}, "next_atom_beyond_those_A": 2.52, "Voronoi_volume_A3": 13.2}, "nearest_atom_to_that_site_now_A": 2.06, "B_to_that_A": 5.67, "host_atoms_well_off_their_sites": 1, "over_the_lowest_form_eV": {"r²SCAN": 0.0}}, {"form": "B", "B": {"height_A": -2.31, "neighbours_A": {"Co": [2.09, 2.12, 2.17, 2.18], "Si": [2.14, 2.15, 2.16]}, "next_atom_beyond_those_A": 3.22, "Voronoi_volume_A3": 10.3, "from_the_nearest_Si_site_A": 0.87, "Bader_charge_e": -0.74}, "emptiest_Si_site_before_it_was_emptied": {"height_A": -1.02, "neighbours_A": {"Co": [2.24, 2.25, 2.27], "Si": [2.39, 2.44, 2.61, 2.76]}, "next_atom_beyond_those_A": 2.94, "Voronoi_volume_A3": 13.8}, "nearest_atom_to_that_site_now_A": 1.48, "B_to_that_A": 3.66, "over_the_lowest_form_eV": {"r²SCAN": 0.01}}, {"form": "C", "B": {"height_A": -4.66, "neighbours_A": {"Co": [1.95, 2.04, 2.04, 2.05], "Si": [2.35, 2.36, 2.38]}, "next_atom_beyond_those_A": 3.12, "Voronoi_volume_A3": 10.2, "from_the_nearest_Si_site_A": 0.59, "Bader_charge_e": -0.23}, "emptiest_Si_site_before_it_was_emptied": {"height_A": -1.1, "neighbours_A": {"Co": [2.18, 2.19, 2.19]}, "next_atom_beyond_those_A": 2.52, "Voronoi_volume_A3": 13.2}, "nearest_atom_to_that_site_now_A": 2.05, "B_to_that_A": 5.59, "host_atoms_well_off_their_sites": 1, "over_the_lowest_form_eV": {"r²SCAN": 0.03}}, {"form": "D", "B": {"height_A": -1.29, "neighbours_A": {"Co": [2.02, 2.03, 2.1], "Si": [2.29, 2.41, 2.46]}, "next_atom_beyond_those_A": 2.75, "Voronoi_volume_A3": 12.0, "from_the_nearest_Si_site_A": 0.19, "Bader_charge_e": -0.26}, "emptiest_Si_site_before_it_was_emptied": {"height_A": -1.1, "neighbours_A": {"Co": [2.18, 2.19, 2.19]}, "next_atom_beyond_those_A": 2.52, "Voronoi_volume_A3": 13.2}, "nearest_atom_to_that_site_now_A": 2.08, "B_to_that_A": 3.71, "over_the_lowest_form_eV": {"r²SCAN": 0.6}}, {"form": "E", "B": {"height_A": -0.93, "neighbours_A": {"Co": [1.95, 1.98], "Si": [2.09, 2.13]}, "next_atom_beyond_those_A": 2.58, "Voronoi_volume_A3": 12.4, "from_the_nearest_Si_site_A": 0.81, "Bader_charge_e": -0.84, "moment_muB": 0.01}, "emptiest_Si_site_before_it_was_emptied": {"height_A": -2.45, "neighbours_A": {"Co": [2.27, 2.29, 2.32, 2.46], "Si": [2.44, 2.55, 2.56, 2.64, 2.64, 2.76]}, "next_atom_beyond_those_A": 3.71, "Voronoi_volume_A3": 13.0}, "nearest_atom_to_that_site_now_A": 2.05, "B_to_that_A": 2.86, "over_the_lowest_form_eV": {"r²SCAN": 1.37}}, {"form": "F", "B": {"height_A": -0.82, "neighbours_A": {"Co": [2.02, 2.03, 2.06], "Si": [2.07, 2.15]}, "next_atom_beyond_those_A": 2.91, "Voronoi_volume_A3": 11.0, "from_the_nearest_Si_site_A": 0.8, "moment_muB": -0.01}, "emptiest_Si_site_before_it_was_emptied": {"height_A": -1.15, "neighbours_A": {"Co": [2.27, 2.27, 2.3], "Si": [2.36, 2.49, 2.53, 2.64]}, "next_atom_beyond_those_A": 3.28, "Voronoi_volume_A3": 14.6}, "nearest_atom_to_that_site_now_A": 2.02, "B_to_that_A": 4.39, "host_atoms_well_off_their_sites": 1, "over_the_lowest_form_eV": {"r²SCAN": 1.47}}, {"form": "G", "B": {"height_A": -0.66, "neighbours_A": {"Si": [2.02, 2.29, 2.38, 2.46, 2.52], "Co": [2.03, 2.07, 2.12], "C": [2.33]}, "next_atom_beyond_those_A": 3.85, "Voronoi_volume_A3": 10.0, "from_the_nearest_Si_site_A": 1.82, "Bader_charge_e": -0.54}, "emptiest_Si_site_before_it_was_emptied": {"height_A": -1.1, "neighbours_A": {"Co": [2.18, 2.19, 2.19]}, "next_atom_beyond_those_A": 2.52, "Voronoi_volume_A3": 13.2}, "nearest_atom_to_that_site_now_A": 2.01, "B_to_that_A": 2.19, "over_the_lowest_form_eV": {"r²SCAN": 1.8}}], "main_hops": [{"hop": 1, "between_forms": ["G", "D"], "atoms_that_move_A": [["B", 2.21]], "B_at_the_top": {"height_A": -0.75, "neighbours_A": {"Co": [1.93, 2.0], "Si": [1.98, 2.21]}, "next_atom_beyond_those_A": 2.49, "Voronoi_volume_A3": 11.2, "Bader_charge_e": -0.75}, "top_over_its_two_ends_eV": {"r²SCAN": [0.16, 1.36]}, "top_over_the_lowest_form_eV": {"r²SCAN": 1.96}}, {"hop": 2, "between_forms": ["one that isn't listed", "one that isn't listed"], "atoms_that_move_A": [["Si", 2.54]], "Si_at_the_top": {"height_A": -1.68, "neighbours_A": {"Co": [2.08, 2.09]}, "next_atom_beyond_those_A": 2.81, "Voronoi_volume_A3": 15.9}, "top_over_the_lowest_form_eV": {"r²SCAN": 2.18}}, {"hop": 3, "between_forms": ["one that isn't listed", "D"], "atoms_that_move_A": [["Si", 2.63]], "Si_at_the_top": {"height_A": -1.95, "neighbours_A": {"Co": [2.13, 2.16]}, "next_atom_beyond_those_A": 2.62, "Voronoi_volume_A3": 16.3, "Bader_charge_e": 0.64}, "top_over_the_lowest_form_eV": {"r²SCAN": 2.18}}, {"hop": 4, "between_forms": ["E", "F"], "atoms_that_move_A": [["Si", 2.47]], "Si_at_the_top": {"height_A": -2.14, "neighbours_A": {"Co": [2.18, 2.19]}, "next_atom_beyond_those_A": 2.57, "Voronoi_volume_A3": 15.3}, "top_over_its_two_ends_eV": {"r²SCAN": [0.84, 0.74]}, "top_over_the_lowest_form_eV": {"r²SCAN": 2.22}}], "lowest_route_along_[-101]": {"hops_in_a_repeat": 31, "repeat_A": {"[-101]": 5.64, "[1-21]": 9.76}, "highest_hop": 4, "migration_barrier_eV": {"r²SCAN": 2.22, "PBEsol": 2.11, "RPBE": 1.97}}, "lowest_route_along_[1-21]": {"hops_in_a_repeat": 31, "repeat_A": {"[-101]": 5.64, "[1-21]": 9.76}, "highest_hop": 4, "migration_barrier_eV": {"r²SCAN": 2.22, "PBEsol": 2.11, "RPBE": 1.97}}}], "result": {"in the perfect crystal": {"migration_barrier_eV": {"r²SCAN": 1.41, "PBEsol": 1.5, "RPBE": 1.35}}, "along [-101]": {"migration_barrier_eV": {"r²SCAN": 2.22, "PBEsol": 2.11, "RPBE": 1.97}}, "along [1-21]": {"migration_barrier_eV": {"r²SCAN": 2.22, "PBEsol": 2.11, "RPBE": 1.97}}, "segregation_energy_eV_negative_if_bound": {"r²SCAN": -1.47, "PBEsol": -1.42, "RPBE": -1.25}, "easiest_top_over_the_lowest_state_in_the_perfect_crystal_eV": {"r²SCAN": 0.75, "PBEsol": 0.69, "RPBE": 0.72}, "easiest_direction_less_the_perfect_crystal_eV": {"r²SCAN": 0.8, "PBEsol": 0.61, "RPBE": 0.62}, "agreement": "The methods agree on the sign. In r²SCAN, PBEsol and RPBE the migration barrier is higher along the interface. They span 0.19 eV, or 24% of the largest.", "with_the_segregation_energy_counted": {"about": "That difference plus the segregation energy is the change in the activation energy of the flux that this defect carries, while it's dilute and in equilibrium with the perfect crystal. A strongly bound one soon fills its sites, and then gains less. Another defect may carry more.", "easiest_direction_less_the_perfect_crystal_eV": {"r²SCAN": -0.67, "PBEsol": -0.81, "RPBE": -0.63}, "agreement": "The methods agree on the sign. In r²SCAN, PBEsol and RPBE that flux has a lower activation energy along the interface. They span 0.18 eV, or 22% of the largest."}, "log10_rates": {"about": "The common logarithm of (kT/h) exp(−E/kT), per second, with that migration barrier as E. The prefactor is assumed, and entropies and correlation are left out, so it may be off by a few powers of ten. It's for a defect that is already there.", "at_100_C": {"easiest direction": {"r²SCAN": -17.1, "PBEsol": -15.6, "RPBE": -13.7, "spread": 3.4}, "perfect crystal": {"r²SCAN": -6.2, "PBEsol": -7.4, "RPBE": -5.3, "spread": 2.1}}, "at_400_C": {"easiest direction": {"r²SCAN": -3.5, "PBEsol": -2.7, "RPBE": -1.6, "spread": 1.9}, "perfect crystal": {"r²SCAN": 2.6, "PBEsol": 1.9, "RPBE": 3.0, "spread": 1.1}}}}, "structures": {"of": "B in place of Si, with one Si vacancy, at the interface, relaxed in r²SCAN", "cell_A": [[11.2757, 0.0, 0.0], [-5.6379, 9.765, 0.0], [0.0, 0.0, 22.6216]], "interface_at_z_A": 11.31, "symbols": "Co Co Co Co Co Co Co Co Co C C C C C C C C C C C C C Si Si Si Si Si Si Si Si Si Si Si Si Si Si Si Si Si Si Si Si Si Si Si Si Si Si Si Si Si Si Si Co Co Co Co Co Co Co Co Co Co Co Co Co Co Co Co Co Co Co Co Co Co Co Co Co Co Co C C C C C C C C C C C C C C C C C C C C C C C C C C C C C C C C C C C C C C C Si Si Si Si Si Si Si Si Si Si Si Si Si Si Si Si Si Si Si Si Si Si Si Si Si Si Si Si Si Si Si Si Si Si Si Si Si Si Si Si Si Si Si Si Si Si Si Si Si Si Si Si Si Si Si Si Si Si Si Si Si Si Si Si Si Si Si Si Si Si Si Si Si Si Si Si Si Si Si Si Si Si Si Si Si Si Si Si Si Si Si B", "lowest_form_A": [[3.52, 9.18, 0.22], [7.62, 2.18, 0.18], [5.58, 5.51, 0.18], [-4.07, 8.22, 0.22], [0.56, 2.13, 0.22], [-1.73, 5.23, 0.85], [-0.24, 8.65, 0.85], [3.72, 2.08, 0.18], [1.98, 5.65, 0.85], [-0.99, 3.49, 20.52], [1.18, 1.27, 20.56], [2.13, 4.2, 20.49], [-2.11, 8.88, 20.52], [4.35, 2.07, 20.63], [5.26, 4.96, 20.63], [0.0, 6.51, 20.6], [0.94, 9.51, 20.49], [7.31, 2.73, 20.63], [-3.06, 5.83, 20.49], [3.12, 7.15, 20.52], [9.59, 0.39, 20.56], [6.15, 8.11, 20.56], [0.0, 0.0, 22.28], [-1.45, 3.33, 22.35], [-3.43, 6.1, 22.3], [-2.02, 9.36, 22.35], [2.08, 3.74, 22.3], [0.0, 6.51, 22.53], [1.36, 9.69, 22.3], [5.64, 3.26, 22.18], [3.49, 6.84, 22.35], [9.61, 1.35, 1.14], [7.44, 4.28, 1.16], [5.31, 7.64, 1.14], [2.0, 0.78, 1.14], [0.26, 4.25, 1.18], [-2.08, 7.42, 1.18], [5.62, 1.18, 1.16], [3.86, 4.31, 1.16], [1.83, 7.86, 1.18], [9.04, 2.17, 20.0], [0.0, 0.0, 19.83], [0.77, 2.98, 19.95], [-3.44, 7.62, 19.95], [3.0, 0.85, 20.0], [3.9, 3.78, 19.94], [-1.33, 5.28, 19.96], [-0.4, 8.28, 19.96], [6.06, 1.49, 19.94], [6.96, 4.5, 19.94], [1.74, 5.97, 19.96], [2.68, 8.94, 19.95], [4.88, 6.74, 20.0], [5.52, 7.62, 3.42], [9.49, 1.2, 3.43], [7.47, 4.34, 3.46], [-1.88, 7.66, 3.49], [1.94, 0.97, 3.42], [-0.0, 4.28, 3.49], [1.95, 7.59, 3.46], [5.69, 1.13, 3.44], [3.8, 4.3, 3.45], [-3.75, 6.53, 6.54], [0.04, 0.02, 6.7], [-1.82, 3.3, 6.63], [0.03, 6.52, 6.56], [-1.85, 9.9, 6.64], [2.02, 3.19, 6.61], [3.76, 6.56, 6.6], [1.9, 9.78, 6.57], [5.56, 3.2, 6.59], [-1.8, 5.51, 9.75], [-3.68, 8.51, 9.86], [0.23, 2.26, 9.88], [1.94, 5.5, 9.78], [-0.15, 8.57, 9.79], [3.82, 2.1, 8.59], [5.6, 5.45, 9.46], [3.69, 8.85, 9.87], [7.56, 2.19, 9.51], [-2.14, 8.8, 12.93], [0.01, 6.5, 12.92], [0.92, 9.5, 12.97], [2.12, 4.19, 12.98], [3.06, 7.19, 13.0], [9.54, 0.46, 13.11], [4.32, 2.0, 13.06], [5.21, 4.99, 13.04], [6.09, 8.02, 13.12], [1.26, 1.24, 13.08], [7.34, 2.72, 13.04], [-3.06, 5.82, 12.96], [-0.94, 3.5, 13.02], [-1.72, 7.02, 15.5], [0.42, 4.76, 15.51], [1.3, 7.74, 15.5], [2.59, 2.51, 15.55], [3.46, 5.49, 15.54], [4.34, 8.48, 15.56], [4.78, 0.24, 15.52], [5.63, 3.25, 15.55], [6.52, 6.25, 15.56], [-3.88, 9.27, 15.54], [7.79, 0.98, 15.56], [8.66, 4.01, 15.53], [-0.46, 1.76, 15.55], [-1.31, 5.27, 18.05], [0.82, 3.01, 18.05], [1.73, 6.0, 18.05], [3.02, 0.79, 18.08], [3.91, 3.77, 18.06], [4.82, 6.74, 18.08], [-0.42, 8.26, 18.05], [6.05, 1.49, 18.06], [6.95, 4.49, 18.06], [-3.44, 7.54, 18.04], [2.62, 8.97, 18.05], [9.08, 2.22, 18.08], [0.0, -0.0, 17.97], [-3.85, 8.56, 2.63], [0.17, 2.14, 2.62], [-1.9, 5.46, 3.01], [0.07, 8.7, 3.0], [3.76, 2.14, 2.61], [1.89, 5.37, 3.0], [3.72, 8.85, 2.62], [7.56, 2.18, 2.61], [5.63, 5.46, 2.62], [0.01, 0.01, 4.31], [9.37, 3.28, 4.35], [7.44, 6.55, 4.26], [3.81, 0.04, 4.33], [1.92, 3.16, 4.27], [0.01, 6.51, 4.32], [7.61, 0.07, 4.27], [5.65, 3.26, 4.28], [3.78, 6.48, 4.32], [-1.86, 7.65, 5.82], [1.89, 1.06, 5.76], [0.07, 4.32, 5.82], [1.9, 7.62, 5.78], [5.67, 1.1, 5.75], [3.78, 4.37, 5.76], [5.63, 7.65, 5.78], [9.46, 1.11, 5.8], [7.52, 4.34, 5.8], [-3.74, 8.66, 7.42], [0.05, 2.19, 7.44], [-1.86, 5.48, 7.38], [0.01, 8.67, 7.37], [1.9, 5.45, 7.38], [3.78, 8.74, 7.45], [7.56, 2.19, 7.28], [5.65, 5.45, 7.25], [0.03, 6.52, 8.83], [-1.9, 9.59, 8.87], [1.92, 3.36, 8.87], [3.74, 6.61, 8.88], [7.44, -0.0, 8.86], [5.74, 3.31, 8.82], [7.55, 6.49, 8.85], [0.1, 0.02, 9.05], [-1.78, 3.33, 8.9], [2.22, 1.14, 10.19], [0.06, 4.45, 10.24], [1.82, 7.66, 10.23], [5.58, 1.13, 10.07], [3.82, 4.15, 10.1], [5.56, 7.55, 10.29], [9.48, 1.31, 10.3], [7.51, 4.4, 10.17], [-3.49, 7.62, 12.25], [-1.34, 5.28, 12.29], [-0.37, 8.28, 12.2], [0.76, 2.93, 12.32], [1.74, 5.93, 12.27], [2.68, 8.94, 12.35], [3.0, 0.79, 12.41], [3.89, 3.74, 12.42], [4.83, 6.76, 12.46], [-0.01, -0.03, 12.65], [6.03, 1.48, 12.41], [6.95, 4.49, 12.45], [9.07, 2.2, 12.47], [-3.03, 5.78, 14.88], [-0.89, 3.51, 14.9], [0.0, 6.51, 14.84], [1.29, 1.25, 14.97], [2.14, 4.24, 14.89], [3.04, 7.23, 14.9], [-2.15, 8.76, 14.86], [4.32, 2.0, 14.94], [5.21, 5.0, 14.94], [6.09, 8.0, 14.99], [0.88, 9.49, 14.88], [7.36, 2.74, 14.94], [9.53, 0.47, 14.99], [8.67, 3.99, 17.44], [-0.46, 1.76, 17.43], [0.42, 4.76, 17.42], [-3.88, 9.28, 17.42], [2.58, 2.52, 17.45], [3.48, 5.51, 17.44], [-1.72, 7.02, 17.41], [4.76, 0.25, 17.44], [5.64, 3.25, 17.44], [6.54, 6.26, 17.45], [1.3, 7.74, 17.41], [7.79, 0.96, 17.45], [4.34, 8.48, 17.43], [3.8, 2.17, 6.65]], "top_of_the_easiest_route_A": [[3.52, 9.18, 0.22], [7.62, 2.18, 0.18], [5.58, 5.51, 0.18], [-4.07, 8.22, 0.22], [0.56, 2.13, 0.22], [-1.73, 5.23, 0.85], [-0.24, 8.65, 0.85], [3.72, 2.08, 0.18], [1.98, 5.65, 0.85], [-0.99, 3.49, 20.52], [1.18, 1.27, 20.56], [2.13, 4.2, 20.49], [-2.11, 8.88, 20.52], [4.35, 2.07, 20.63], [5.26, 4.96, 20.63], [0.0, 6.51, 20.6], [0.94, 9.51, 20.49], [7.31, 2.73, 20.63], [-3.06, 5.83, 20.49], [3.12, 7.15, 20.52], [9.59, 0.39, 20.56], [6.15, 8.11, 20.56], [0.0, 0.0, 22.28], [-1.45, 3.33, 22.35], [-3.43, 6.1, 22.3], [-2.02, 9.36, 22.35], [2.08, 3.74, 22.3], [0.0, 6.51, 22.53], [1.36, 9.69, 22.3], [5.64, 3.26, 22.18], [3.49, 6.84, 22.35], [9.61, 1.35, 1.14], [7.44, 4.28, 1.16], [5.31, 7.64, 1.14], [2.0, 0.78, 1.14], [0.26, 4.25, 1.18], [-2.08, 7.42, 1.18], [5.62, 1.18, 1.16], [3.86, 4.31, 1.16], [1.83, 7.86, 1.18], [9.04, 2.17, 20.0], [0.0, 0.0, 19.83], [0.77, 2.98, 19.95], [-3.44, 7.62, 19.95], [3.0, 0.85, 20.0], [3.9, 3.78, 19.94], [-1.33, 5.28, 19.96], [-0.4, 8.28, 19.96], [6.06, 1.49, 19.94], [6.96, 4.5, 19.94], [1.74, 5.97, 19.96], [2.68, 8.94, 19.95], [4.88, 6.74, 20.0], [5.46, 7.69, 3.41], [9.43, 1.28, 3.42], [7.43, 4.45, 3.45], [-1.95, 7.8, 3.5], [1.91, 1.04, 3.43], [-0.12, 4.39, 3.44], [1.82, 7.74, 3.47], [5.62, 1.31, 3.5], [3.69, 4.43, 3.42], [-3.83, 6.72, 6.56], [-0.09, 0.19, 6.58], [-1.99, 3.4, 6.66], [-0.07, 6.63, 6.54], [-1.88, 9.96, 6.7], [1.81, 3.42, 6.55], [3.64, 6.74, 6.58], [1.77, 9.94, 6.55], [5.57, 3.56, 6.6], [-1.96, 5.62, 9.73], [-3.78, 8.87, 9.64], [0.08, 2.4, 9.79], [1.8, 5.7, 9.78], [-0.92, 8.17, 9.92], [3.87, 2.52, 9.52], [5.45, 6.04, 9.77], [3.33, 9.05, 9.74], [6.67, 2.14, 9.73], [-2.13, 8.75, 13.02], [0.03, 6.47, 12.95], [0.92, 9.48, 12.89], [2.13, 4.15, 12.97], [3.11, 7.14, 12.92], [9.59, 0.37, 13.07], [4.37, 1.94, 12.94], [5.26, 4.9, 13.08], [6.17, 7.86, 13.1], [1.26, 1.15, 13.06], [7.42, 2.67, 13.1], [-2.98, 5.7, 13.1], [-0.88, 3.43, 13.05], [-1.69, 6.98, 15.54], [0.44, 4.72, 15.52], [1.34, 7.72, 15.48], [2.61, 2.46, 15.52], [3.48, 5.45, 15.52], [4.37, 8.42, 15.53], [4.8, 0.21, 15.52], [5.65, 3.19, 15.56], [6.55, 6.19, 15.59], [-3.86, 9.22, 15.54], [7.82, 0.92, 15.55], [8.7, 3.94, 15.59], [-0.44, 1.7, 15.54], [-1.29, 5.24, 18.07], [0.84, 2.98, 18.04], [1.74, 5.98, 18.05], [3.03, 0.77, 18.07], [3.92, 3.74, 18.05], [4.83, 6.72, 18.08], [-0.4, 8.24, 18.05], [6.07, 1.47, 18.06], [6.96, 4.46, 18.07], [-3.43, 7.52, 18.05], [2.64, 8.94, 18.05], [9.09, 2.18, 18.09], [0.01, -0.03, 17.98], [-3.91, 8.62, 2.61], [0.13, 2.2, 2.64], [-1.98, 5.6, 2.99], [-0.03, 8.9, 2.99], [3.71, 2.23, 2.62], [1.77, 5.52, 3.0], [3.66, 8.9, 2.63], [7.52, 2.26, 2.62], [5.58, 5.53, 2.61], [-0.04, 0.11, 4.27], [9.28, 3.38, 4.35], [7.38, 6.66, 4.27], [3.78, 0.19, 4.4], [1.83, 3.28, 4.26], [-0.08, 6.63, 4.3], [7.52, 0.2, 4.26], [5.56, 3.45, 4.3], [3.68, 6.62, 4.3], [-1.96, 7.78, 5.82], [1.83, 1.21, 5.81], [-0.1, 4.45, 5.78], [1.79, 7.78, 5.77], [5.58, 1.36, 5.81], [3.67, 4.55, 5.77], [5.53, 7.79, 5.76], [9.32, 1.25, 5.77], [7.45, 4.53, 5.78], [-3.83, 8.9, 7.38], [-0.04, 2.37, 7.4], [-1.99, 5.59, 7.35], [-0.09, 8.76, 7.33], [3.7, 2.4, 7.3], [1.83, 5.58, 7.36], [3.65, 8.92, 7.37], [7.38, 2.37, 7.37], [5.53, 5.77, 7.39], [-0.08, 6.49, 8.75], [-3.54, 11.05, 10.18], [1.9, 3.49, 8.87], [3.57, 6.88, 8.87], [7.21, 0.25, 8.79], [5.53, 3.84, 8.85], [7.45, 6.72, 8.85], [-0.12, 0.29, 8.87], [-1.89, 3.47, 8.9], [-0.04, 4.55, 10.28], [1.43, 7.88, 10.16], [4.45, 0.44, 9.17], [3.71, 4.65, 10.27], [5.41, 8.23, 10.38], [9.03, 1.54, 10.26], [7.32, 4.52, 10.26], [-3.36, 7.44, 12.43], [-1.28, 5.2, 12.39], [-0.43, 8.23, 12.26], [0.78, 2.86, 12.33], [1.75, 5.9, 12.24], [2.69, 8.91, 12.3], [2.99, 0.71, 12.42], [3.91, 3.7, 12.43], [4.9, 6.61, 12.36], [0.03, -0.2, 12.47], [6.16, 1.51, 12.23], [7.02, 4.43, 12.53], [9.12, 2.13, 12.5], [-2.99, 5.7, 14.98], [-0.86, 3.45, 14.93], [0.03, 6.48, 14.86], [1.3, 1.19, 14.94], [2.16, 4.2, 14.88], [3.08, 7.18, 14.85], [-2.13, 8.73, 14.91], [4.36, 1.95, 14.88], [5.24, 4.95, 14.96], [6.13, 7.92, 14.96], [0.9, 9.47, 14.84], [7.4, 2.68, 14.96], [9.56, 0.41, 14.94], [8.69, 3.96, 17.47], [-0.45, 1.72, 17.42], [0.43, 4.74, 17.42], [-3.87, 9.25, 17.42], [2.6, 2.5, 17.42], [3.49, 5.49, 17.43], [-1.7, 7.0, 17.43], [4.78, 0.23, 17.43], [5.65, 3.22, 17.44], [6.55, 6.23, 17.47], [1.32, 7.73, 17.4], [7.81, 0.93, 17.44], [4.36, 8.45, 17.42], [-2.66, 7.41, 10.49]]}, "run_times": ["search for forms and paths on the learned potential PET-MAD (211 atoms): 10,915 s on 16 vCPUs (AMD EPYC).", "r²SCAN relaxations of forms, paths and saddles in the DFT code, 24 runs (211 atoms): 12 to 216 s each on one H100.", "force constants on the learned potential PET-MAD, from which DFT's optimiser starts, 19 runs (211 atoms): 70 to 1,074 s each on 8 vCPUs (AMD EPYC, Intel Xeon).", "search for forms and paths on the learned potential PET-MAD, 23 runs (95 to 211 atoms): 3 to 4,117 s each on 8 vCPUs (AMD EPYC, Intel Xeon).", "r²SCAN single point, with a search for lower electronic states, in the DFT code, 13 runs (211 to 324 atoms): 42 to 99 s each on one H100.", "PBEsol stresses of the perfect crystal, for its lattice, in the DFT code (3 atoms): 6 s on 16 vCPUs (AMD EPYC).", "PBEsol single point, with a search for lower electronic states, in the DFT code, 4 runs (211 atoms): 21 to 23 s each on one H100.", "RPBE stresses of the perfect crystal, for its lattice, in the DFT code (3 atoms): 6 s on 16 vCPUs (AMD EPYC).", "RPBE single point, with a search for lower electronic states, in the DFT code, 4 runs (211 atoms): 22 to 26 s each on one H100.", "r²SCAN single point, with a search for lower electronic states, in the DFT code (212 atoms): 608 s on 16 vCPUs (AMD EPYC).", "PBEsol single point, with a search for lower electronic states, in the DFT code (212 atoms): 225 s on 16 vCPUs (AMD EPYC).", "RPBE single point, with a search for lower electronic states, in the DFT code (212 atoms): 487 s on 16 vCPUs (Intel Xeon).", "r²SCAN relaxations of forms, paths and saddles in the DFT code, 8 runs (95 atoms): 100 to 1,308 s each on 8 vCPUs (AMD EPYC, AMD EPYC 9755).", "r²SCAN single point, with a search for lower electronic states, in the DFT code, 6 runs (95 to 96 atoms): 326 to 734 s each on 8 vCPUs (AMD EPYC, AMD EPYC 9755, Intel Xeon).", "PBEsol single point, with a search for lower electronic states, in the DFT code, 4 runs (95 to 96 atoms): 149 to 227 s each on 8 vCPUs (AMD EPYC, AMD EPYC 9755).", "RPBE single point, with a search for lower electronic states, in the DFT code, 4 runs (95 to 96 atoms): 137 to 272 s each on 8 vCPUs (AMD EPYC, AMD EPYC 9755).", "r²SCAN relaxation (95 atoms): 89 s on 8 vCPUs (AMD EPYC 9755).", "r²SCAN relaxation (323 atoms): 15 s on one H100."]}